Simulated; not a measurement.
{"material": "amorphous La₄₇Hf₃₀Al₂₃ oxide", "family": "amorphous high-κ oxides", "design": {"base": "La", "second": "Hf", "second_percent": 30, "third": "Al", "third_percent": 23, "fourth": null, "fourth_percent": 0, "nitrogen": 0}, "nominal_atomic_percent": {"Al": 8.68, "Hf": 11.32, "La": 17.74, "O": 62.26}, "method": "One cell of this glass, which learned potentials quenched from the melt and DFT then relaxed. One cell's values scatter about the glass's. Springs kept the hot anions from pairing. So fast a quench leaves more disorder than a real glass has, and the composition may really crystallise or unmix. VASP then calculated the cells in r²SCAN+rVV10 at one k-point, without spin. A cell counts as relaxed if no force is over 0.15 eV/Å. A learned potential proposes how the ions follow a strain or a field, and directions in which it slides are pinned. That can leave one cell's modulus a fifth too high. The moduli are Voigt's averages, an upper bound. Neighbours are counted within 1.32 times the cation's usual distance to its three nearest anions, and their means are over the cations. The mean bond length averages each kind of bond's median. The formation energy is from the elements' crystals and molecules, whose runs had their own cutoff and k-meshes, with no correction. The electrons' responses are plain r²SCAN's. The spectrum is of independent electrons on a finer mesh, with the empty bands raised by HSE06's shift. Tauc's line is fitted where α is 30,000 to 200,000 per cm, and no gap is given where it ends well below the cells' lowest transitions. The index is at 633 nm, from ε∞ in a finite field, with that spectrum's dispersion.", "check_against_measurements": {"summary": "Against measurements on dense films and bulk glasses of oxides and oxynitrides, this method's mean error, and its root-mean-square error in a change, were: density 1% low and 5% (45 cases); Young's modulus 18% low and 21% (29 cases); index 1% high and 3% (34 cases); dielectric constant κ 3% low and 37% (76 cases); Tauc gap 13% low and 23% (31 cases, and 1 with no value). Over amorphous materials of all sorts, they were 1% high and 2% for 50 bond lengths, and 1% high and 13% for 53 coordination numbers. No formation energy or thermal conductivity was compared.", "properties": {"density": {"bar": "met", "least_change_taken_as_resolved": "12%"}, "Young's modulus": {"bar": "missed, with an error in a change of 21% (23% among films), against a bar of 11% and 64% for predicting no change", "least_change_taken_as_resolved": "26%"}, "refractive index": {"bar": "missed, with an error in a change of 4.1% among films, against a bar of 3.5% and 19% for predicting no change", "least_change_taken_as_resolved": "7%"}, "dielectric constant κ": {"bar": "missed, with an error in a change of 37% (45% among films), against a bar of 15% and 90% for predicting no change", "least_change_taken_as_resolved": "57%"}, "Tauc gap": {"bar": "missed, with an error in a change of 23%, against a bar of 9% and 39% for predicting no change", "least_change_taken_as_resolved": "26%"}, "mean bond length": {"bar": "missed, with an error in a change of 2.7% among films, against a bar of 2% and 22% for predicting no change", "least_change_taken_as_resolved": "4%"}, "mean coordination number": {"bar": "missed, with an error in a change of 13% (15% among films), against a bar of 10% and 69% for predicting no change", "least_change_taken_as_resolved": "17%"}}}, "known_limit": "In the comparison with measurements, five of nine films with much La or Zr had a calculated κ of 1.6 to 1.8 times the measured one, though two of LaLuO₃ had a third too little. So a rise in κ that comes from adding either may not be real.", "atoms_in_the_cell": {"Al": 8, "Hf": 12, "La": 18, "O": 63}, "density_g_per_cm3": 6.549, "youngs_modulus_gpa": 97.519, "mean_coordination": 6.105, "mean_bond_length_angstrom": 2.271, "formation_energy_ev_per_atom": -3.645, "static_dielectric_constant": 18.243, "refractive_index": 1.975, "tauc_gap_ev": 5.489, "bulk_modulus_gpa": 92.043, "shear_modulus_gpa": 36.844, "electronic_dielectric_constant": 3.797, "hse06_gap_between_levels_at_gamma_ev": 5.003, "failures": [], "structure_from_the_learned_potential": {"cubic_cell_side_angstrom": 11.462, "positions_angstrom": {"Al": [[6.906, 0.117, 3.514], [1.55, 7.969, 7.487], [3.032, 1.811, 6.656], [7.731, 1.966, 8.93], [4.719, 2.862, 4.07], [11.459, 2.887, 6.9], [10.438, 3.64, 9.409], [5.962, 10.202, 1.102]], "Hf": [[10.858, 3.627, 0.748], [5.658, 3.089, 7.255], [11.243, 8.6, 10.537], [8.779, 0.344, 0.353], [0.659, 0.863, 9.385], [10.512, 7.21, 5.104], [7.202, 9.01, 5.811], [5.545, 4.527, 10.243], [3.952, 10.76, 7.383], [9.689, 8.546, 7.766], [10.037, 4.179, 3.782], [0.773, 11.032, 0.843]], "La": [[8.995, 9.006, 2.501], [5.262, 6.678, 7.584], [2.138, 5.357, 5.61], [8.478, 6.386, 11.441], [6.892, 2.89, 1.618], [9.342, 0.458, 6.174], [3.466, 4.589, 1.67], [1.786, 5.103, 9.721], [3.828, 0.065, 2.909], [6.815, 9.709, 9.261], [3.481, 8.031, 10.883], [1.157, 9.844, 4.933], [4.18, 1.244, 10.302], [1.017, 1.828, 4.056], [7.095, 5.844, 3.97], [4.421, 7.88, 3.11], [8.526, 5.176, 7.407], [0.623, 6.787, 1.831]], "O": [[6.486, 4.738, 6.329], [3.879, 5.604, 10.749], [2.94, 6.931, 1.51], [8.381, 10.14, 7.425], [9.161, 5.555, 5.026], [6.848, 4.801, 0.319], [4.699, 3.148, 0.184], [5.454, 4.131, 3.102], [0.233, 8.559, 8.523], [4.905, 8.85, 0.903], [1.068, 7.471, 5.846], [11.076, 2.808, 2.59], [10.97, 1.446, 7.805], [0.169, 5.56, 4.168], [5.336, 7.962, 9.387], [11.123, 8.293, 3.448], [8.563, 8.016, 4.601], [7.533, 10.064, 0.32], [7.662, 7.179, 2.04], [7.39, 1.917, 7.182], [5.07, 0.226, 0.77], [11.383, 4.219, 8.036], [7.819, 10.784, 4.754], [1.648, 2.887, 6.296], [11.242, 0.223, 4.964], [4.526, 10.632, 9.307], [8.889, 3.246, 8.874], [10.28, 10.904, 1.292], [5.615, 9.854, 6.862], [10.099, 5.138, 1.83], [7.814, 0.63, 2.097], [6.899, 5.583, 9.128], [2.279, 0.94, 8.261], [10.296, 4.898, 10.604], [8.177, 3.748, 3.318], [5.861, 7.625, 5.176], [2.542, 6.582, 7.946], [3.387, 5.835, 3.981], [1.054, 7.014, 10.614], [1.49, 11.459, 2.62], [5.763, 1.426, 3.797], [4.555, 1.349, 7.558], [8.015, 0.539, 9.895], [2.532, 9.389, 7.167], [5.991, 10.193, 2.902], [10.175, 6.745, 7.107], [0.089, 2.59, 10.299], [2.956, 0.355, 5.621], [1.268, 4.456, 0.71], [3.13, 9.487, 3.736], [1.896, 0.737, 11.114], [9.219, 2.307, 0.425], [10.524, 9.2, 6.049], [1.315, 9.229, 0.448], [6.171, 2.686, 9.391], [4.211, 3.058, 5.743], [7.66, 7.726, 7.359], [11.22, 10.768, 10.276], [10.276, 7.878, 0.731], [10.501, 2.98, 5.435], [3.234, 2.463, 3.188], [9.305, 8.383, 9.772], [4.459, 4.349, 8.349]]}}, "structure_relaxed_by_dft": {"cubic_cell_side_angstrom": 11.415, "positions_angstrom": {"Al": [[6.957, 0.106, 3.453], [1.521, 7.975, 7.493], [2.994, 1.804, 6.672], [7.682, 1.946, 8.875], [4.71, 2.792, 4.033], [11.386, 2.895, 6.887], [10.374, 3.633, 9.379], [6.001, 10.236, 1.055]], "Hf": [[10.83, 3.62, 0.75], [5.627, 3.073, 7.202], [11.11, 8.6, 10.539], [8.876, 0.245, 0.248], [0.612, 0.904, 9.413], [10.487, 7.146, 5.078], [7.19, 8.966, 5.765], [5.492, 4.503, 10.171], [3.948, 10.713, 7.32], [9.658, 8.528, 7.721], [9.989, 4.117, 3.757], [0.721, 11.008, 0.932]], "La": [[8.896, 8.953, 2.515], [5.246, 6.678, 7.545], [2.175, 5.353, 5.593], [8.368, 6.354, 11.391], [6.827, 2.758, 1.541], [9.335, 0.459, 6.141], [3.475, 4.58, 1.643], [1.725, 5.099, 9.702], [3.855, 0.007, 2.847], [6.814, 9.655, 9.213], [3.437, 8.04, 10.799], [1.185, 9.786, 4.886], [4.138, 1.217, 10.239], [1.064, 1.837, 4.071], [7.031, 5.727, 3.957], [4.505, 7.852, 3.031], [8.503, 5.148, 7.384], [0.622, 6.765, 1.812]], "O": [[6.449, 4.734, 6.294], [3.851, 5.609, 10.683], [2.95, 6.934, 1.479], [8.353, 10.108, 7.373], [9.124, 5.491, 4.995], [6.813, 4.706, 0.297], [4.611, 3.142, 0.119], [5.447, 4.044, 3.056], [0.224, 8.644, 8.531], [4.731, 9.064, 0.883], [1.068, 7.437, 5.859], [11.067, 2.764, 2.57], [10.869, 1.495, 7.847], [0.202, 5.493, 4.173], [5.339, 7.912, 9.393], [11.092, 8.24, 3.438], [8.542, 7.936, 4.595], [7.543, 9.958, 0.26], [7.446, 7.145, 2.036], [7.366, 1.927, 7.12], [5.214, 0.38, 0.774], [11.265, 4.253, 7.984], [7.865, 10.709, 4.687], [1.635, 2.909, 6.308], [11.285, 0.246, 5.048], [4.466, 10.556, 9.262], [8.816, 3.243, 8.872], [10.233, 10.769, 1.46], [5.604, 9.804, 6.815], [10.056, 5.114, 1.847], [7.848, 0.572, 2.01], [6.874, 5.571, 9.097], [2.22, 0.988, 8.267], [10.222, 4.894, 10.577], [8.149, 3.651, 3.252], [5.838, 7.59, 5.14], [2.529, 6.613, 7.984], [3.437, 5.798, 3.949], [0.968, 7.02, 10.58], [1.511, 11.358, 2.69], [5.776, 1.371, 3.772], [4.519, 1.344, 7.564], [7.945, 0.511, 9.822], [2.508, 9.371, 7.138], [6.074, 10.111, 2.85], [10.147, 6.717, 7.09], [0.209, 2.7, 10.229], [2.95, 0.361, 5.613], [1.279, 4.467, 0.732], [3.226, 9.429, 3.77], [1.851, 0.714, 11.101], [9.329, 2.196, 0.335], [10.488, 9.157, 6.009], [1.261, 9.235, 0.422], [6.126, 2.669, 9.328], [4.189, 3.006, 5.698], [7.633, 7.7, 7.325], [10.903, 10.89, 10.397], [10.164, 7.833, 0.747], [10.437, 2.929, 5.415], [3.239, 2.401, 3.133], [9.211, 8.37, 9.724], [4.416, 4.336, 8.283]]}}, "run_times": ["melt and quench on the learned potential PET-MAD-S 1.6 (with VASP's single points, to correct its pressure), 6 runs (98 to 101 atoms): 4,221 to 10,005 s each on 4 vCPUs (AMD EPYC, Intel Xeon).", "r²SCAN+rVV10 relaxation in VASP, 6 runs (98 to 101 atoms): 419 to 1,630 s each on 16 vCPUs (AMD EPYC, Intel Xeon).", "r²SCAN response to a field in VASP, 4 runs (98 to 101 atoms): 1,886 to 6,066 s each on 16 vCPUs (AMD EPYC, Intel Xeon).", "r²SCAN+rVV10 force constants in VASP, 4 runs (98 to 101 atoms): 1,021 to 2,102 s each on 16 vCPUs (AMD EPYC, Intel Xeon).", "r²SCAN+rVV10 elastic constants in VASP, 6 runs (98 to 101 atoms): 1,782 to 4,962 s each on 16 vCPUs (AMD EPYC, Intel Xeon).", "HSE06 levels in VASP, 4 runs (98 to 101 atoms): 327 to 574 s each on 16 vCPUs (AMD EPYC, Intel Xeon).", "r²SCAN optical spectrum in VASP, 4 runs (98 to 101 atoms): 981 to 1,222 s each on 16 vCPUs (AMD EPYC)."]}